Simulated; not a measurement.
{"formula": "Y2PdIn3", "space_group": "Pmm2", "property": "orbital make-up of the electronic states", "method": {"name": "r²SCAN, with Löwdin's projections of the states", "program": "our DFT code", "known_error": "In our tests on 61 crystals, our DFT code and VASP agreed within 0.05 eV on a centre and 1 point on a share nine times in ten, but another choice of orbitals often changes a share by 10 to 60% of itself, and typically moves a centre by 0.1 eV, or by 0.3 for an early metal's d and 0.7 for a metal's p."}, "notes": ["Our DFT code projects the states on free atoms' orbitals, made orthogonal by Löwdin's method, and our own script averages over energy, so counts and shares are approximate.", "A shell's centre is the mean energy of the middle 80% of its filled states, over all its element's atoms, and its marks are the means around their 10% and 90% points. Its count includes its share of the bonds, so a formally empty shell has one too.", "Energies are from the Fermi level, and states are counted down to −12 eV, or −17 for Y 4d, In 5s and In 5p. A shell may have gaps between its marks, so its centre is a mean and needn't be a level. Weight in a distant band can pull a mark far out, and the centre too.", "Densities of states are of both spins, and are converged to about 5%, except beside narrow peaks and in dips. Those at the Fermi level are averaged over about 0.1 eV, so beside a steep edge they take in its tail.", "The rest of the states lies in shells that aren't named, such as most elements' outer s, or in no orbital, as between the atoms. Most metals' empty p shells aren't projected on, so their neighbours' counts and shares take in part of that weight.", "The d shell of Y is wide enough to take in part of the neighbours' states, so its weight in the filled states and at the Fermi level can be too high.", "These states are calculated without spin–orbit coupling, which would split In 5p."], "caution": "The crystal's structure or ground state is in some doubt; see the notes after the results.", "values": {"filled_shells": {"Y 4d": {"electrons_per_atom": 2.0, "centre_eV": -2.15, "lower_mark_eV": -5.9, "upper_mark_eV": -0.3}, "Pd 4d": {"electrons_per_atom": 9.3, "centre_eV": -3.04, "lower_mark_eV": -3.8, "upper_mark_eV": -1.9}, "In 5s": {"electrons_per_atom": 1.1, "centre_eV": -6.12, "lower_mark_eV": -8.2, "upper_mark_eV": -2.4}, "In 5p": {"electrons_per_atom": 2.3, "centre_eV": -2.64, "lower_mark_eV": -6.3, "upper_mark_eV": -0.6}}, "states_at_the_fermi_level_per_eV_per_atom": 0.52, "mean_states_per_eV_per_atom_in_ranges_from_the_fermi_level": {"−1.5 to 0 eV": 0.53, "−0.3 to 0 eV": 0.49, "0 to 0.3 eV": 0.53, "0 to 1.5 eV": 0.46}, "shares_at_the_fermi_level_percent": {"Y 4d": 55, "In 5p": 29, "Pd 4d": 7, "In 5s": 3, "the rest": 5}, "states_at_the_fermi_level_per_eV_per_atom_of_its_element": {"Y 4d": 0.86, "Pd 4d": 0.23, "In 5s": 0.032, "In 5p": 0.3}}, "structure": {"cell": {"a": 3.612, "b": 4.789, "c": 8.3}, "sites": [["Y", "1a", 0, 0, 0], ["Y", "1b", 0, 0.5, 0.4598], ["Pd", "1c", 0.5, 0, 0.3041], ["In", "1c", 0.5, 0, 0.6283], ["In", "1d", 0.5, 0.5, 0.151], ["In", "1d", 0.5, 0.5, 0.8102]], "relaxed_in": "r²SCAN", "starting_structure": "a calculated one from the Alexandria database"}, "ground_state": {"method": "r²SCAN", "program": "our DFT code", "energy_above_hull_meV_per_atom": 80, "magnetic_order": "ferromagnetic", "kind_of_order_is_decided_in_this_method": false}, "notes_on_the_results": {"notes": ["Within 1.5 eV of the Fermi level the density of states, per eV and atom and averaged over about 0.1 eV, is highest (0.63) at the lower end of that range. Within 1.5 eV of the Fermi level it is lowest (0.39) at +0.80 eV.", "The remaining notes are on the crystal's structure and ground state.", "The magnetic order is undecided, since the lowest states are too close to rank with confidence. DFT often gives a metal weak moments that the real one lacks, so this one's may not be real."]}, "run_times": {"this_property": ["Our DFT code, r²SCAN single point with density of states, 3 runs (6 atoms, 2,016-point k-mesh for the density of states, spin-polarised): from 56 s (400 k-points) to 1.7 min (1,155 k-points) on 16 vCPUs (AMD EPYC), summing to 3.9 min."]}}